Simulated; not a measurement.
{"formula": "Sr6CaZr(BO3)6", "space_group": "R-3", "property": "point defect", "of": {"defect": "F on O's site", "site": ["O", "18f", 0.006, 0.264, 0.1906]}, "method": {"name": "HSE06 supercell at one k-point, with the atoms held where r²SCAN left them after a search in PBEsol, and corrected for its size", "program": "VASP 6.6.1, with our DFT code for the band gap and the permittivities, and pydefect 0.10.1 for the correction"}, "notes": ["Only the nearest neighbours are listed, so longer bonds may be left out.", "The remaining notes are on the crystal's structure and ground state.", "The gap in r²SCAN is typically 20 to 30% too narrow, by our tests."], "caution": "Some of these results are doubtful; see the notes after them.", "structure": {"cell": {"a": 12.298, "c": 9.349}, "sites": [["Sr", "18f", 0.0365, 0.4664, 0.3133], ["Ca", "3a", 0, 0, 0], ["Zr", "3b", 0, 0, 0.5], ["B", "18f", 0.0598, 0.1968, 0.2371], ["O", "18f", 0.006, 0.264, 0.1906], ["O", "18f", 0.0353, 0.8673, 0.1531], ["O", "18f", 0.0449, 0.1601, 0.3819]], "relaxed_in": "r²SCAN", "starting_structure": "a calculated one from the Materials Cloud three-dimensional crystals database, as copied in the data set Massive Atomic Diversity"}, "values": {"host_band_gap_eV": 6.08, "stable_charges": null, "transition_levels": [{"charges": "+1/-1", "above_valence_band_eV": null, "below_conduction_band_eV": null}]}, "ground_state": {"method": "r²SCAN", "program": "our DFT code", "energy_above_hull_meV_per_atom": 0, "magnetic_order": "none"}, "notes_on_the_results": {"notes": ["Charges from +1 to −3 were calculated, in a supercell of 128 atoms whose images lie 12.3 Å apart. There, at one mean-value k-point, away from Γ, VASP relaxed 19 defect structures with PBEsol, and then, with r²SCAN, the best at each charge that the defect held. A relaxation stops, often at its first step in the second functional, once it is predicted to gain under 4 meV more in the first or 8 meV in the second, and that gain is counted. One that runs out of steps may have up to 50 meV left. The size correction (after Kumagai and Oba) uses a static permittivity of 11.7 to 12.0 by axis. Of three sites it is on the one that is lowest at a charge of +1, by 0.04 and 0.51 eV in PBEsol. Its other charges were started only there, and on another site its levels may differ.", "VASP then ran HSE06 on five of the defect's structures and on the perfect cell, with the atoms held. Those are the states that were stable in r²SCAN or might become so, and the hybrid hasn't tested any other charge. The valence-band top is the perfect cell's highest level, moved by r²SCAN's step from its k-point to the true top, and the gap of 6.1 eV is HSE06's by our DFT code.", "The study in r²SCAN has these doubts. At a charge of −1, but for the move of the conduction-band bottom to HSE06's, electrons are bound hardly more deeply than in the perfect crystal, if at all, and may lie on the host. So that charge isn't counted. A charge more negative than −1 would be unusual for this defect, and isn't counted. Its last electrons may be trapped on the host's atoms beside it. Whether a charge more negative than +1 is stable isn't known, since that turns on an energy that this method can't give. The hybrid ran only on its structures, so a level beside a charge of −1 and −2 isn't settled here either.", "As the Fermi level rises through the gap, the defect's charge seems to go from +1 to −1, then −2. (+1/−1) isn't settled, and came out 4.86 eV above the valence-band top and 1.23 eV below the conduction-band bottom. It takes more than one electron at once (negative U), and there the charge 0 lies 0.45 eV higher. (−1/−2) isn't settled, and came out 5.63 eV above the valence-band top and 0.45 eV below the conduction-band bottom.", "Counting from the valence-band top, the study from r²SCAN's energies, in the same gap, has (+1/−1) at 4.80 eV; (−1/−2) at 5.56 eV. Not all of that study's levels are settled.", "At a charge of +1, it has 1 B at 1.46 Å, where O had 1 B at 1.36 Å. At a charge of −1, it has 3 Sr at 2.38 to 2.59 Å, 1 B at 2.52 Å and 3 O at 2.68 to 2.81 Å, where O had 1 B at 1.36 Å, 2 O at 2.39 Å and 3 Sr at 2.52 to 2.79 Å, and lies 0.4 Å off the site, and one B atom has moved 0.9 Å away from the defect's site. At a charge of −2, with one unpaired electron and 69% of the atoms' spin on one Zr, it has 3 Sr at 2.33 to 2.52 Å and 3 O at 2.76 Å, where O had 1 B at 1.36 Å, 2 O at 2.39 Å and 2 Sr at 2.52 to 2.59 Å (of which 1 B is now 2.98 Å away), and lies 0.6 Å off the site, and one B atom has moved 1.1 Å away from the defect's site.", "HSE06 often makes so wide a gap too narrow, by a few tenths of an eV or, in the widest, by over 2 eV, so levels may lie further from one edge or both than is given, and one just inside the true gap may be missed."], "on_the_method": {"known_error": "Twenty donors' levels were 0.13 eV from measured ones on average, but the eight deeper than 0.1 eV were 0.3 off and the worst 1.2."}}, "run_times": {"this_property": ["Our DFT code, r²SCAN single point (32 atoms, 3×3×3 k-mesh): 9 s on 4 vCPUs (Intel Xeon 6975P-C).", "Our DFT code, HSE06 single point with band energies (32 atoms, 3×3×3 k-mesh, bands at 1 k-point): 1.8 min on 16 vCPUs (AMD EPYC).", "Our DFT code, r²SCAN single point with band energies (32 atoms, 54 k-points, bands at 4 k-points): 10 s on 16 vCPUs (AMD EPYC).", "Our DFT code, r²SCAN DFPT Γ-point phonons, permittivity and Born charges with their ground state (32 atoms, 3×3×3 k-mesh, further k-points of its own for the field's response): 59 s on 16 vCPUs (AMD EPYC).", "pydefect, finite-size charge corrections, 24 runs: 2 to 4 s each on 4 vCPUs, summing to 64 s.", "Its runs, timed or not, include those on the perfect crystal, and the semilocal search for the defect's structures."]}}